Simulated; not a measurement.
{"film": "amorphous In–Ga oxide (In:Ga = 2:1)", "defect": "one added H", "method": "Plane-wave PAW DFT in VASP 6.6.1, with the potentials In_d, Ga_d_GW, Zn, O and H, at 450 eV, in a periodic amorphous cell of about 72 metal atoms, made self-consistent at the one k-point (¼, ¼, ¼). Each run begins with a rough one in PBEsol, which in a charged cell gives a BRMIX warning, as it starts from neutral atoms. Every run is a single point at a structure that r²SCAN relaxed in our DFT code, in a cell that a learned potential had quenched. A defect's structure is a minimum from a search about one site. It needn't be the lowest there, nor its charge the stable one. The cell has one defect for about 100 O, and a uniform background cancels any charge. Its O are matched to the perfect film's by the least movement, which also names any vacant site, and a distance from the defect is from the nearest of that site and its H. r²SCAN and LAK are meta-GGAs, and HSE06 is a screened hybrid. A quadrupole coupling, as NMR sees it, is C_Q = eQV_zz/h, where V_zz is the largest principal value in size of the electric field gradient at the nucleus, with the atoms at rest and no spin. η is that tensor's asymmetry, from 0 to 1, and near 1 the sign of C_Q means little. Q is 2.85783 for ²H, −25.58 for ¹⁷O, 772 for ¹¹⁵In, 107 for ⁷¹Ga and 122 for ⁶⁷Zn, in mb (Pyykkö, Mol. Phys. 116, 1328, 2018), the last good to 8%. The cores are frozen, so their polarisation is left out. The atoms described are any H, any hydroxyl's O, the nearest metal to any H on metal and, where electrons are trapped, the nearby metal or pair of metals whose spheres gain most s electrons in r²SCAN. Beside an H, those must also match the metals that hold the electrons in our DFT code. If that leaves no O or no metal, the most changed one is added, which is that within 4 Å whose 1s level the defect moves most, up or down. In, Ga and Zn count as bonded to O within 2.65, 2.35 and 2.5 Å, and to H within 2.45, 2.2 and 2.25, and H to O within 1.3.", "film's_making": "The film is modelled by 8 cubic, periodic and stoichiometric cells of 180 atoms, with no surface and no hydrogen of their own. A learned potential cooled each from a melt, at 10 K/ps from 1,900 to 700 K, at no pressure. r²SCAN relaxed the cells to zero pressure, though a cube keeps a shear stress of about 1 GPa, and aged them: it put a vacancy (neutral, and +2) or a proton at each O, or a hydride beside each metal atom, relaxed, undid that and relaxed again, and kept any form that was over 0.04 eV lower with no O–O or metal–metal bond. A wider search can still find lower ones. A sputtered or ALD film isn't made so, and its structure may differ.", "known_errors": "Against PySCF's r²SCAN with all electrons in 11 small molecules, the gradients at In, Ga and Zn were on average 10 to 12% too small with the usual potentials, and 2 to 4% with semicore ones, which free the next s and p shells. With either they were about 4% too small at O, and 3% too large at H. In four cells of amorphous InGaZnO₄, semicore potentials raised In's by 10%, Ga's by 9% and Zn's by 4%. No value here is corrected for that. In five defects' cells with the usual potentials, a cutoff of 600 eV or four k-points moved an element's in r²SCAN by under 1% on average. No larger cell was tried, and no second code has repeated a film.", "lab_check": "Against seven measured couplings of Zn, Ga and O in crystalline oxides and hydroxides, r²SCAN's median miss was 20%, which misses our bar of 15%, LAK's 20% and HSE06's 18%. r²SCAN's were 20 to 26% too small at three Ga, 43% at the one Zn, and up to 17% too large at three O. With semicore potentials, which we tried afterwards, its median miss was 18%. We found none at In or H, or in a film.", "series": "Quadrupole couplings: added H atoms in amorphous In–Ga oxide (In:Ga = 2:1)", "cell": {"name": "cell 5, site 170", "atoms_with_no_defect": "In48 Ga24 O108", "side_Å": 13.2, "film's_density_g/cm³": 6.44}, "charge": "−1", "hydrogen_is": "H on metal", "atoms_within_4_Å_of_the_defect_or_described_below,_by_their_numbers_in_this_cell,_xyz_in_Å": "H 180: 0.00 0.00 0.00; Ga 60: 0.50 0.24 1.62; In 9: -0.32 -1.59 -0.99; O 116: 1.02 2.04 1.07; O 113: 1.93 -0.98 1.31; O 170: -2.14 -0.66 -1.23; O 138: -1.08 -0.60 2.26; O 149: 1.49 -1.24 -1.99; O 112: 0.14 1.43 -2.43; In 14: 1.35 2.36 -1.04; O 126: -0.10 -2.92 0.89; In 13: 3.08 -0.75 -0.52; O 133: 3.03 1.29 -0.33; Ga 62: -0.60 -2.32 2.65; O 124: 1.15 0.38 3.40; O 142: -1.49 2.43 2.30; Ga 68: -3.57 -1.14 -0.07; O 81: -2.63 2.55 -0.96; Ga 66: 2.93 2.11 1.62; Ga 70: -2.44 -0.51 -3.11", "about_this_form": ["This form came from a search for H on metal, which usually isn't the lowest at this charge: in r²SCAN a hydroxyl beside a metal–metal bond is often lower."], "nuclei": [{"nucleus": "²H of atom 180", "is": "an H on metal", "neighbours_(and_how_many_O_each_metal_has)": "Ga at 1.72 Å (4 O), In at 1.90 Å (4 O); nearest O at 2.52 and 2.53 Å", "C_Q_MHz": {"r²SCAN": 0.063, "LAK": 0.066, "HSE06": 0.066}, "η": {"r²SCAN": 0.28, "LAK": 0.28, "HSE06": 0.28}}, {"nucleus": "¹⁷O of atom 142", "is": "the most changed O within 4 Å", "neighbours_(and_how_many_O_each_metal_has)": "In at 2.10 Å (5 O), In at 2.11 Å (6 O), In at 2.15 Å (6 O)", "from_the_defect_Å": 3.66, "in_the_perfect_film": "Ga at 2.07 Å (5 O), In at 2.15 Å (6 O), In at 2.23 Å (5 O), In at 2.30 Å (6 O)", "moved_from_there_Å": 0.53, "in_the_perfect_film_in_r²SCAN": {"C_Q_MHz": 2.72, "η": 0.73}, "C_Q_MHz": {"r²SCAN": 4.72, "LAK": 4.34, "HSE06": 4.98}, "η": {"r²SCAN": 0.26, "LAK": 0.26, "HSE06": 0.26}}, {"nucleus": "⁷¹Ga of atom 60", "is": "the nearest metal to an H on metal", "neighbours": "O at 1.90, 1.90, 1.90 and 1.95 Å; H at 1.72 Å; nearest metal Ga at 2.98 Å", "from_the_defect_Å": 1.72, "in_the_perfect_film": "O at 1.85, 1.90, 1.92, 1.97 and 2.07 Å; nearest metal In at 3.08 Å", "moved_from_there_Å": 0.48, "in_the_perfect_film_in_r²SCAN": {"C_Q_MHz": 13.5, "η": 0.44}, "C_Q_MHz": {"r²SCAN": 10.9, "LAK": 10.9, "HSE06": 11.0}, "η": {"r²SCAN": 0.82, "LAK": 0.86, "HSE06": 0.77}}], "other_atoms_within_4_Å": {"columns": "the atom (and its neighbours), its distance from the defect in Å, C_Q in MHz in the perfect film in r²SCAN, the same here in r²SCAN, LAK and HSE06, and η here in r²SCAN", "rows": ["In 9 (4 O and 1 H, was 5 O) 1.90 260 269 266 279 0.44", "O 116 (In2Ga2) 2.52 1.34 -2.21 -2.16 -2.21 0.55", "O 113 (In3Ga, was In2Ga) 2.53 4.69 3.41 3.16 3.57 0.41", "O 170 (InGa2) 2.56 6.20 6.27 5.95 6.44 0.33", "O 138 (InGa2) 2.58 4.21 5.49 5.11 5.71 0.41", "O 149 (In4) 2.78 -1.41 2.22 2.10 2.32 0.20", "O 112 (In3) 2.82 5.44 5.63 5.27 5.87 0.35", "In 14 (5 O) 2.91 161 155 153 162 0.70", "O 126 (In2Ga2) 3.05 2.43 -1.87 -1.73 -1.97 0.74", "In 13 (5 O) 3.21 -169 266 265 278 0.57", "O 133 (In3Ga) 3.31 -2.01 -1.95 -1.83 -2.05 0.94", "Ga 62 (4 O) 3.58 26.8 24.3 24.3 25.3 0.56", "O 124 (In2Ga) 3.61 5.62 5.50 5.10 5.72 0.27", "Ga 68 (5 O) 3.75 -16.4 13.7 13.6 14.1 0.97", "O 81 (In3) 3.79 5.62 5.75 5.28 6.04 0.05", "Ga 66 (5 O) 3.95 17.8 10.5 10.6 10.9 0.27", "Ga 70 (4 O) 3.99 14.0 13.2 13.2 13.7 0.64"]}, "run_times": ["r²SCAN ground state, with core levels and field gradients, in VASP, 2 runs (180 to 181 atoms): 672 to 838 s each on 16 vCPUs (AMD EPYC).", "LAK ground state, with core levels and field gradients, in VASP (181 atoms): 731 s on 16 vCPUs (Intel Xeon).", "HSE06 ground state, with core levels and field gradients, in VASP (181 atoms): 3,842 s on 16 vCPUs (AMD EPYC)."]}